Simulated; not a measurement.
{"material": "amorphous Si₆₇Al₃₃ oxide", "family": "silicate glasses and oxynitrides", "design": {"base": "Si", "second": "Al", "second_percent": 33, "third": null, "third_percent": 0, "fourth": null, "fourth_percent": 0, "nitrogen": 0}, "nominal_atomic_percent": {"Al": 11.64, "O": 64.73, "Si": 23.63}, "method": "One cell of this glass, which learned potentials quenched from the melt and DFT then relaxed. One cell's values scatter about the glass's. Springs kept the hot anions from pairing. So fast a quench leaves more disorder than a real glass has, and the composition may really crystallise or unmix. VASP then calculated the cells in r²SCAN+rVV10 at one k-point, without spin. A cell counts as relaxed if no force is over 0.15 eV/Å. A learned potential proposes how the ions follow a strain or a field, and directions in which it slides are pinned. That can leave one cell's modulus a fifth too high. The moduli are Voigt's averages, an upper bound. Neighbours are counted within 1.32 times the cation's usual distance to its three nearest anions, and their means are over the cations. The mean bond length averages each kind of bond's median. The formation energy is from the elements' crystals and molecules, whose runs had their own cutoff and k-meshes, with no correction. The electrons' responses are plain r²SCAN's. The spectrum is of independent electrons on a finer mesh, with the empty bands raised by HSE06's shift. Tauc's line is fitted where α is 30,000 to 200,000 per cm, and no gap is given where it ends well below the cells' lowest transitions. The index is at 633 nm, from ε∞ in a finite field, with that spectrum's dispersion.", "check_against_measurements": {"summary": "Against measurements on dense films and bulk glasses of oxides and oxynitrides, this method's mean error, and its root-mean-square error in a change, were: density 1% low and 5% (45 cases); Young's modulus 18% low and 21% (29 cases); index 1% high and 3% (34 cases); dielectric constant κ 3% low and 37% (76 cases); Tauc gap 13% low and 23% (31 cases, and 1 with no value). Over amorphous materials of all sorts, they were 1% high and 2% for 50 bond lengths, and 1% high and 13% for 53 coordination numbers. No formation energy or thermal conductivity was compared.", "properties": {"density": {"bar": "met", "least_change_taken_as_resolved": "12%"}, "Young's modulus": {"bar": "missed, with an error in a change of 21% (23% among films), against a bar of 11% and 64% for predicting no change", "least_change_taken_as_resolved": "26%"}, "refractive index": {"bar": "missed, with an error in a change of 4.1% among films, against a bar of 3.5% and 19% for predicting no change", "least_change_taken_as_resolved": "7%"}, "dielectric constant κ": {"bar": "missed, with an error in a change of 37% (45% among films), against a bar of 15% and 90% for predicting no change", "least_change_taken_as_resolved": "57%"}, "Tauc gap": {"bar": "missed, with an error in a change of 23%, against a bar of 9% and 39% for predicting no change", "least_change_taken_as_resolved": "26%"}, "mean bond length": {"bar": "missed, with an error in a change of 2.7% among films, against a bar of 2% and 22% for predicting no change", "least_change_taken_as_resolved": "4%"}, "mean coordination number": {"bar": "missed, with an error in a change of 13% (15% among films), against a bar of 10% and 69% for predicting no change", "least_change_taken_as_resolved": "17%"}}}, "atoms_in_the_cell": {"Al": 12, "O": 66, "Si": 24}, "density_g_per_cm3": 2.294, "youngs_modulus_gpa": 85.117, "mean_coordination": 4.028, "mean_bond_length_angstrom": 1.655, "formation_energy_ev_per_atom": -3.035, "bulk_modulus_gpa": 50.939, "shear_modulus_gpa": 34.841, "failures": [], "structure_from_the_learned_potential": {"cubic_cell_side_angstrom": 11.425, "positions_angstrom": {"Al": [[2.727, 11.119, 0.825], [7.216, 11.27, 8.984], [7.576, 8.897, 2.178], [6.49, 7.216, 3.986], [4.384, 11.371, 10.193], [5.242, 1.736, 3.806], [1.44, 3.845, 2.421], [0.07, 3.105, 11.322], [6.659, 4.504, 7.241], [5.423, 1.491, 7.806], [2.063, 4.521, 9.235], [0.94, 1.314, 2.646]], "O": [[8.284, 7.079, 9.461], [1.091, 4.949, 5.293], [6.322, 5.599, 8.729], [4.24, 7.948, 0.692], [7.83, 4.485, 1.852], [8.251, 10.669, 5.445], [3.73, 1.788, 4.627], [6.972, 11.348, 0.262], [8.666, 1.733, 6.193], [5.497, 1.142, 2.232], [4.017, 5.278, 4.273], [10.142, 8.863, 5.083], [1.988, 6.829, 0.492], [5.06, 5.492, 6.734], [5.731, 3.549, 3.316], [8.582, 8.258, 0.93], [0.592, 5.243, 1.938], [0.937, 4.708, 10.774], [2.328, 2.808, 9.163], [7.033, 5.602, 4.165], [7.813, 2.348, 0.392], [7.648, 9.602, 8.929], [9.596, 8.356, 7.611], [5.959, 3.051, 7.571], [4.884, 5.515, 1.717], [0.879, 2.804, 3.798], [5.675, 0.809, 9.435], [7.767, 8.411, 4.027], [9.472, 0.332, 0.845], [0.266, 1.76, 10.263], [0.278, 7.252, 6.402], [8.367, 3.353, 4.175], [3.672, 5.269, 9.192], [2.818, 6.655, 6.183], [1.253, 5.301, 7.913], [5.128, 7.512, 4.995], [6.772, 0.333, 7.299], [4.501, 10.967, 0.501], [0.207, 9.876, 6.957], [2.675, 9.432, 7.542], [4.607, 7.612, 8.151], [3.156, 3.715, 2.404], [4.522, 9.919, 9.322], [9.989, 3.787, 0.333], [3.865, 1.161, 7.213], [10.818, 6.938, 0.249], [1.425, 0.283, 8.378], [8.238, 4.397, 6.585], [6.46, 1.159, 4.86], [8.479, 0.729, 9.777], [7.852, 4.719, 10.653], [9.942, 8.922, 10.184], [2.732, 0.589, 10.573], [8.998, 10.107, 2.917], [2.34, 0.463, 2.253], [2.716, 8.083, 9.835], [2.058, 11.405, 5.834], [1.742, 2.532, 6.228], [10.836, 9.516, 1.183], [11.057, 0.24, 2.91], [6.364, 7.477, 2.217], [10.571, 3.34, 5.754], [6.289, 10.031, 2.329], [0.847, 2.566, 1.362], [6.174, 6.676, 11.095], [2.157, 9.532, 0.522]], "Si": [[2.907, 1.386, 5.945], [10.796, 8.571, 6.555], [0.653, 5.951, 0.504], [7.537, 0.63, 5.88], [3.608, 8.796, 8.692], [8.419, 3.831, 0.468], [7.239, 6.061, 10.076], [8.254, 0.866, 11.347], [8.848, 8.56, 9.039], [8.844, 9.558, 4.479], [10.055, 8.385, 0.289], [4.398, 4.533, 2.896], [2.757, 8.155, 0.032], [1.617, 10.622, 7.19], [1.325, 6.029, 6.501], [0.701, 3.373, 5.34], [5.383, 6.9, 1.054], [5.838, 11.253, 1.428], [7.319, 4.257, 3.36], [8.962, 3.245, 5.708], [10.175, 10.796, 1.93], [4.727, 6.031, 8.324], [4.22, 6.303, 5.491], [1.648, 1.398, 9.536]]}}, "structure_relaxed_by_dft": {"cubic_cell_side_angstrom": 11.412, "positions_angstrom": {"Al": [[2.726, 11.11, 0.821], [7.2, 11.257, 8.979], [7.56, 8.885, 2.173], [6.478, 7.215, 3.987], [4.383, 11.382, 10.183], [5.239, 1.74, 3.799], [1.437, 3.84, 2.423], [0.067, 3.093, 11.313], [6.646, 4.51, 7.214], [5.42, 1.494, 7.795], [2.054, 4.516, 9.236], [0.953, 1.31, 2.654]], "O": [[8.272, 7.067, 9.445], [1.097, 4.942, 5.281], [6.31, 5.576, 8.722], [4.231, 7.938, 0.692], [7.814, 4.484, 1.85], [8.25, 10.657, 5.442], [3.733, 1.797, 4.634], [6.974, 11.325, 0.26], [8.653, 1.731, 6.193], [5.506, 1.153, 2.224], [4.008, 5.27, 4.269], [10.138, 8.853, 5.063], [1.978, 6.821, 0.478], [5.059, 5.492, 6.728], [5.726, 3.54, 3.32], [8.563, 8.256, 0.919], [0.591, 5.241, 1.945], [0.93, 4.695, 10.766], [2.315, 2.802, 9.171], [7.012, 5.599, 4.163], [7.804, 2.343, 0.388], [7.632, 9.59, 8.932], [9.572, 8.348, 7.588], [5.955, 3.041, 7.499], [4.88, 5.498, 1.708], [0.889, 2.79, 3.799], [5.675, 0.84, 9.433], [7.756, 8.405, 4.018], [9.476, 0.34, 0.837], [0.246, 1.742, 10.259], [0.269, 7.233, 6.396], [8.364, 3.345, 4.167], [3.659, 5.268, 9.191], [2.814, 6.642, 6.193], [1.243, 5.281, 7.908], [5.117, 7.511, 4.993], [6.76, 0.329, 7.296], [4.497, 10.968, 0.497], [0.209, 9.858, 6.949], [2.691, 9.431, 7.525], [4.615, 7.609, 8.15], [3.151, 3.704, 2.396], [4.532, 9.928, 9.316], [9.983, 3.781, 0.355], [3.858, 1.154, 7.223], [10.793, 6.924, 0.246], [1.421, 0.279, 8.367], [8.234, 4.402, 6.579], [6.453, 1.148, 4.846], [8.472, 0.73, 9.756], [7.854, 4.707, 10.634], [9.941, 8.91, 10.159], [2.721, 0.585, 10.564], [8.983, 10.103, 2.907], [2.359, 0.465, 2.259], [2.717, 8.09, 9.819], [2.055, 11.397, 5.822], [1.743, 2.531, 6.237], [10.824, 9.504, 1.178], [11.055, 0.236, 2.908], [6.355, 7.469, 2.217], [10.564, 3.327, 5.748], [6.272, 10.019, 2.329], [0.847, 2.556, 1.366], [6.164, 6.662, 11.078], [2.15, 9.527, 0.527]], "Si": [[2.908, 1.389, 5.949], [10.781, 8.557, 6.54], [0.644, 5.942, 0.505], [7.524, 0.626, 5.877], [3.62, 8.801, 8.682], [8.408, 3.828, 0.472], [7.23, 6.046, 10.059], [8.251, 0.864, 11.327], [8.835, 8.548, 9.022], [8.835, 9.548, 4.469], [10.04, 8.375, 0.28], [4.394, 4.524, 2.893], [2.751, 8.149, 0.033], [1.617, 10.607, 7.177], [1.322, 6.018, 6.497], [0.704, 3.367, 5.338], [5.377, 6.888, 1.052], [5.833, 11.242, 1.425], [7.31, 4.254, 3.361], [8.953, 3.243, 5.706], [10.165, 10.786, 1.925], [4.72, 6.025, 8.32], [4.212, 6.298, 5.486], [1.633, 1.388, 9.532]]}}, "run_times": ["melt and quench on the learned potential PET-MAD-S 1.6 (with VASP's single points, to correct its pressure), 5 runs (102 atoms): 2,657 to 6,260 s each on 4 vCPUs (AMD EPYC, Intel Xeon).", "r²SCAN+rVV10 relaxation in VASP, 6 runs (102 atoms): 228 to 1,161 s each on 16 vCPUs (AMD EPYC, Intel Xeon).", "r²SCAN response to a field in VASP, 4 runs (102 atoms): 692 to 1,538 s each on 16 vCPUs (AMD EPYC, Intel Xeon).", "r²SCAN+rVV10 force constants in VASP, 4 runs (102 atoms): 444 to 593 s each on 16 vCPUs (AMD EPYC, Intel Xeon).", "r²SCAN+rVV10 elastic constants in VASP, 6 runs (102 atoms): 639 to 1,081 s each on 16 vCPUs (AMD EPYC, Intel Xeon).", "HSE06 levels in VASP, 4 runs (102 atoms): 137 to 164 s each on 16 vCPUs (AMD EPYC).", "r²SCAN optical spectrum in VASP, 4 runs (102 atoms): 389 to 730 s each on 16 vCPUs (AMD EPYC).", "r²SCAN response to a field in VASP (again, by damped steps, as the Born charges had missed their sum rule), 2 runs (102 atoms): 1,189 to 1,974 s each on 16 vCPUs (AMD EPYC, Intel Xeon).", "melt and quench on the learned potential PET-MAD-S 1.6 (102 atoms): 4,333 s on 4 vCPUs (AMD EPYC)."]}